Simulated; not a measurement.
{"formula": "La4MnOSe6", "space_group": "P6_3mc", "property": "electric field gradients and quadrupole couplings", "method": {"name": "r²SCAN", "program": "dft", "known_error": "In our tests on 74 crystals, none a known magnet or with a U, 83 quadrupole couplings lay typically 10% from the measured ones, but small ones can be far off, and in four salts with nearly degenerate d orbitals Fe's Mössbauer splittings were mostly 1.6 to 3 times too large."}, "notes": ["The gradients are for atoms at rest. Vzz is the tensor's principal value of largest size. A coupling is the size of eQVzz/h, for the isotope's tabulated quadrupole moment Q (Stone, IAEA, INDC(NDS)-0833, 2021). A site's number counts its element's sites in the structure's order.", "The gradients are those of the magnetic state, whose order, uneven filling of the orbitals or slight distortion can give a site a gradient or an asymmetry that the structure's symmetry forbids. Where it makes a site's atoms differ, the largest is given. An NQR line leaves out the hyperfine field of that order, which would split it.", "The remaining notes are on the crystal's structure and ground state.", "r²SCAN can choose the wrong magnetic order, or give one to a crystal that really has none."], "caution": "The crystal's structure or ground state is in some doubt; see the notes after the results.", "structure": {"cell": {"a": 9.814, "c": 7.114}, "sites": [["La", "2b", "1/3", "2/3", 0], ["La", "6c", 0.1999, 0.8001, 0.4524], ["Mn", "2a", 0, 0, 0.2789], ["O", "2b", "1/3", "2/3", 0.3362], ["Se", "6c", 0.1247, 0.8753, 0.0552], ["Se", "6c", 0.47, 0.53, 0.7373]], "relaxed_in": "r²SCAN", "starting_structure": "a measured one from the Crystallography Open Database"}, "values": {"sites": {"La1": {"Vzz_1e21_V_per_m2": -20.2, "asymmetry": 0.0, "isotope": "139La", "quadrupole_coupling_size_MHz": 101, "highest_NQR_line_MHz": 21.5}, "La2": {"Vzz_1e21_V_per_m2": -12.0, "asymmetry": 0.29, "isotope": "139La", "quadrupole_coupling_size_MHz": 60.0, "highest_NQR_line_MHz": 12.7}, "Mn": {"Vzz_1e21_V_per_m2": 0.41, "asymmetry": 0.0, "Vzz_axis": "along c", "isotope": "55Mn", "quadrupole_coupling_size_MHz": 3.29, "highest_NQR_line_MHz": 0.987}, "O": {"Vzz_1e21_V_per_m2": 0.87, "asymmetry": 0.0, "isotope": "17O", "quadrupole_coupling_size_MHz": 0.537, "highest_NQR_line_MHz": 0.161}, "Se1": {"Vzz_1e21_V_per_m2": -8.76, "asymmetry": 0.13}, "Se2": {"Vzz_1e21_V_per_m2": 3.89, "asymmetry": 0.36}}}, "ground_state": {"method": "r²SCAN", "program": "dft", "energy_above_hull_meV_per_atom": 5, "magnetic_order": "antiferromagnetic"}, "notes_on_the_results": {"notes": ["By Löwdin's projections, Mn's d orbitals hold 5.36 electrons, and dxy + dx²−y² − (dxz + dyz)/2 − dz² is 0.00, with z along the axis of Vzz. These counts move charge from anions to cations, so they compare only between sites with like neighbours, and to about 0.03 electron. A positive imbalance makes Vzz more positive, but uneven p orbitals, which aren't counted, often outweigh it.", "The remaining notes are on the crystal's structure and ground state.", "Without a U, the gap in r²SCAN of a compound with moments on an open d shell can be several times too narrow."]}, "run_times": {"this_property": ["r²SCAN single point with electric field gradients (24 atoms, 96 k-points, spin-polarised): 86 s on 16 vCPUs (AMD EPYC).", "r²SCAN single point (24 atoms, 96 k-points, spin-polarised): 1.7 min on 16 vCPUs (AMD EPYC).", "Together these used 51 vCPU-minutes."]}}